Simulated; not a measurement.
{"formula": "C8H7Br2NO", "space_group": "P2_1/c", "property": "relaxed structure and formation energy", "method": {"name": "r²SCAN+rVV10", "program": "dft", "known_error": "On molecular and organic crystals with hydrogen in our tests, none with a Hubbard U, it put 14 formation energies 0.1 eV per atom below their measured enthalpies, and made volumes 5% too small, on average. Its competing phases and elements may have used any of our builds. Put on one zero, their energies agreed within 0.13 meV per atom in nine of ten, but about one magnetic run in fifty ended in another state."}, "notes": ["The hull is built from a list of measured and predicted phases of these elements, in the same method. Most of those were relaxed by a learned potential and then loosely by DFT, which in a few left the potential's cell as it was.", "The formation energy leaves out zero-point energy, which matters with so much hydrogen, and in our tests those of compounds rich in N–H bonds lay 0.06 to 0.19 eV per atom below their measured enthalpies.", "The cohesive energy is relative to free atoms, and not to free molecules.", "An organic compound can lie far above the hull and still keep, since its bonds change only over high barriers.", "The groups are judged by their atoms' distances, and leave out bonds to metals.", "A label such as C1 counts that element's sites, in the structure's order.", "The formation energy is relative to graphite, H₂ molecules, O₂ molecules, N₂ molecules and solid Br₂.", "Our list of phases has no other structure of this formula, so none was compared.", "In a crystal of molecules, the gap in r²SCAN+rVV10 was typically 35 to 45% narrower than by G₀W₀ in our tests."], "structure": {"cell": {"a": 8.896, "b": 10.035, "c": 9.561, "beta": 91.15}, "sites": [["C", "4e", 0.1222, 0.073, 0.3369], ["C", "4e", 0.1681, 0.5347, 0.9157], ["C", "4e", 0.1774, 0.2004, 0.3652], ["C", "4e", 0.2515, 0.7305, 0.573], ["C", "4e", 0.2733, 0.5192, 0.0262], ["C", "4e", 0.2789, 0.2169, 0.4742], ["C", "4e", 0.3208, 0.6365, 0.1072], ["C", "4e", 0.3332, 0.1101, 0.5577], ["H", "4e", 0.1228, 0.6325, 0.8923], ["H", "4e", 0.1419, 0.2148, 0.803], ["H", "4e", 0.1289, 0.7341, 0.5738], ["H", "4e", 0.2841, 0.6978, 0.4687], ["H", "4e", 0.2912, 0.6578, 0.6498], ["H", "4e", 0.4664, 0.0488, 0.7168], ["H", "4e", 0.4707, 0.2223, 0.689], ["O", "4e", 0.4169, 0.6295, 0.2023], ["N", "4e", 0.4362, 0.1298, 0.6599], ["Br", "4e", 0.0193, 0.5513, 0.3129], ["Br", "4e", 0.3539, 0.1097, 0.0109]], "relaxed_in": "r²SCAN+rVV10", "before_relaxation": {"source": "a measured one from the Crystallography Open Database", "space_group": "P2_1/c", "cell": {"a": 9.147, "b": 10.138, "c": 9.699, "beta": 92.02}, "sites": [["C", "4e", 0.1233, 0.0756, 0.3381], ["C", "4e", 0.1701, 0.5311, 0.9164], ["C", "4e", 0.1775, 0.2016, 0.3667], ["C", "4e", 0.2545, 0.7338, 0.5711], ["C", "4e", 0.274, 0.516, 0.0255], ["C", "4e", 0.2783, 0.2171, 0.4738], ["C", "4e", 0.3213, 0.6334, 0.1057], ["C", "4e", 0.3325, 0.1117, 0.5562], ["H", "4e", 0.1318, 0.6153, 0.8964], ["H", "4e", 0.1458, 0.2255, 0.8137], ["H", "4e", 0.149, 0.7389, 0.5774], ["H", "4e", 0.2788, 0.709, 0.4781], ["H", "4e", 0.2928, 0.6682, 0.6357], ["H", "4e", 0.467, 0.0662, 0.7073], ["H", "4e", 0.4686, 0.2111, 0.6729], ["O", "4e", 0.4142, 0.6263, 0.2003], ["N", "4e", 0.4348, 0.1321, 0.6575], ["Br", "4e", 0.016, 0.553, 0.3097], ["Br", "4e", 0.3507, 0.1102, 0.011]]}}, "values": {"formation_energy_eV_per_atom": -0.133, "energy_above_hull_meV_per_atom": 274, "cohesive_energy_eV_per_atom": 4.8, "band_gap_eV": 2.21, "gap_is_direct": false, "least_direct_gap_eV": 2.23, "density_g_per_cm3": 2.28, "volume_Å3_per_atom": 11.23, "magnetic_order": "none", "covalent_groups_of_non_metals_per_formula_unit": {"C8H7Br2NO": 1}, "dimensions_of_bonding": 0, "is_polar": false, "nearest_neighbours_Å": {"H–N": 1.01, "C–H": 1.08, "C–O": 1.24, "C–N": 1.34, "C–C": 1.37, "C–Br": 1.89}, "neighbours": {"C1 and C6": "2 C at 1.37 to 1.42 Å (121 to 123° apart) and 1 Br at 1.89 to 1.90 Å", "C2 and C3": "1 H at 1.08 Å and 2 C at 1.37 to 1.41 Å (C–C–C 119 to 121°)", "C4": "3 H at 1.09 Å and 1 C at 1.50 Å", "C5": "3 C (1 at 1.41, 1 at 1.43 and 1 at 1.47 Å)", "C7": "1 O at 1.24 Å and 2 C at 1.47 and 1.50 Å", "C8": "1 N at 1.34 Å and 2 C at 1.42 and 1.43 Å", "H1, H2, H3, H4 and H5": "1 C at 1.08 to 1.09 Å", "H6": "1 N at 1.01 Å, facing 1 O at 1.85 Å (N–H···O 133°)", "H7": "1 N at 1.01 Å, facing 1 O at 2.06 Å (N–H···O 160°)", "O": "1 C at 1.24 Å", "N": "2 H at 1.01 Å (121° apart) and 1 C at 1.34 Å", "Br1 and Br2": "1 C at 1.89 to 1.90 Å"}, "lowest_mixture_of_other_formulas": [{"formula": "C", "share_of_atoms": 0.421}, {"formula": "NH4Br", "space_group": "P-43m", "share_of_atoms": 0.316, "formation_energy_eV_per_atom": -0.6, "structure_is_from": "the Materials Project"}, {"formula": "(H3O)Br", "space_group": "R3m", "share_of_atoms": 0.263, "formation_energy_eV_per_atom": -0.827, "structure_is_from": "the Materials Project"}], "energy_above_that_mixture_meV_per_atom": 274}, "measured": ["Measured at 203 K: a = 9.147 Å, b = 10.138 Å, c = 9.699 Å and β = 92.02° (Baker et al., Acta Crystallographica E, 2001; COD 2200350). The relaxed volume is 5.1% smaller. In the measured cell, the relaxed fractional coordinates put every atom but H within 0.05 Å of its measured place, and every H within 0.20 Å. A measured place of H is often rough, above all where it was found with X-rays, which hardly see H and put it too near the atom that it is bonded to."], "notes_on_the_results": {"notes": ["DFT reaches this structure both by itself and after a learned potential has taken the relaxation's first steps. No distortion of lower symmetry was looked for, except any that an order of spins or orbitals brings, so the crystal may be unstable against one.", "Its volume ends 5% smaller than in the measured structure from which it began. The calculation leaves out thermal and zero-point expansion.", "The strongest bonds, judged by their lengths, form separate C₈H₇ONBr₂ groups, and the shortest contact between those is H–O at 2.06 Å. Between atoms other than H it is O–N at 3.03 Å.", "No moments survive from a start with parallel spins.", "The band gap is indirect, from the zone-boundary point k = (0.5, 0, 0) to the zone-boundary point k = (0.5, 0.5, 0). The least direct gap lies at the zone-boundary point k = (0.5, 0, 0). Here k is in the reciprocal axes of the conventional cell."]}, "run_times": {"relaxation_and_ground_state": ["The learned potential PET-MAD, first guess at the structure, which DFT may not use (76 atoms): 39 s on 4 vCPUs (Intel Xeon).", "r²SCAN+rVV10 single point, 2 runs (76 atoms, spin-polarised): 22 s (16 k-points) and 29 s (12 k-points) on 16 vCPUs (Intel Xeon).", "r²SCAN+rVV10 relaxation, 4 runs (76 atoms): from 14 s (16 k-points, 2 steps) to 39 s (12 k-points, 12 steps) on 16 vCPUs, summing to 92 s.", "r²SCAN+rVV10 single point with band energies, 3 runs (76 atoms, 16 k-points): from 28 s (bands at 25 k-points) to 50 s (bands at 61 k-points) on 16 vCPUs (Intel Xeon), summing to 1.9 min.", "Together these used 71 vCPU-minutes."]}}